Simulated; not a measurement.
{"formula": "Hf2Pt3", "space_group": "Cmcm", "property": "plasma frequency and Fermi velocity", "method": {"name": "r²SCAN", "program": "The DFT code and BoltzTraP2 26.3.1", "known_error": "In our tests on 28 metals, its plasma frequencies missed the measured ones by 13% in the median and were mostly too high, most of all in the magnets Fe and FeSn, at 1.7 and 2.6 times the measured."}, "notes": ["BoltzTraP2 interpolated the bands from 1330 irreducible k-points. The sums over the Fermi surface are at 300 K, without spin–orbit coupling. The plasma frequency is Drude's, unscreened. All electrons are taken to have one mean free path λ, which isn't calculated. Correlations that make electrons heavier are left out."], "structure": {"cell": {"a": 14.671, "b": 4.915, "c": 4.881}, "sites": [["Hf", "8g", 0.1106, 0.2391, 0.25], ["Pt", "4c", 0, 0.7147, 0.25], ["Pt", "8g", 0.1946, 0.7351, 0.25]], "relaxed_in": "r²SCAN", "starting_structure": "a calculated one from the Open Quantum Materials Database"}, "values": {"plasma_frequency_eV": 4.21, "rms_fermi_velocity_1e5_m_per_s": 5.28, "resistivity_times_mean_free_path_1e-16_ohm_m2": 15.5, "lowest_plasma_frequency_eV": 3.87, "highest_plasma_frequency_eV": 4.41, "resistivity_times_mean_free_path_along_best_axis_1e-16_ohm_m2": 13.8, "resistivity_times_mean_free_path_along_worst_axis_1e-16_ohm_m2": 19.1}, "ground_state": {"method": "r²SCAN", "program": "dft", "energy_above_hull_meV_per_atom": 14, "magnetic_order": "none"}, "notes_on_the_results": {"notes": ["The plasma frequency is 4.41 eV along c, 4.33 along b and 3.87 along a, with a root mean square of 4.21. On their own k-mesh, these sums have 0.43 states per eV and atom at the Fermi level.", "The resistivity times λ is 13.8 × 10⁻¹⁶ Ω m² along c, 14.5 along b and 19.1 along a, with a harmonic mean of 15.5."]}, "run_times": {"this_property": ["r²SCAN single point with band energies, 8 runs (10 atoms, 240 k-points): from 14 s (bands at 216 k-points) to 47 s (bands at 320 k-points) on 16 vCPUs (Intel Xeon), summing to 4.1 min.", "BoltzTraP2, band interpolation and Boltzmann transport, 4 runs (10 atoms, 6 bands): from 4 s (84 irreducible k-points) to 10 s (1,330 irreducible k-points) on 4 vCPUs (Intel Xeon), summing to 25 s.", "Together these used 68 vCPU-minutes."]}}